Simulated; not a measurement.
{"material": "amorphous SiO₂/largely crystalline HfO₂ with an oxide layer of Ta, at 10.9×10¹⁴ cations/cm²", "family": "thinner and thicker dipole layers between amorphous silica and largely crystalline hafnia", "design": {"dopant": "Ta", "codopant": null, "share": 50, "cations": 12}, "added_cations_1e14_per_cm2": {"Ta": 10.88}, "method": "Learned potentials made this structure. NEP89 quenched the two films, and PET-MAD relaxed them, and then, with every mass set to 25 u, melted the middle of the stack at 5000 K, held it at 3200 K for 4.5 ps, cooled it to 1400 K in 9 ps and then to 100 K, and relaxed it. r²SCAN at 500 eV (PAW, Γ point, dipole correction) then relaxed it for up to 12 steps, towards 0.12 eV/Å. Atoms tagged 0 stayed where the potentials put them, and those tagged 2 moved as one body. The undoped stacks' and crystalline oxides' values were calculated beforehand in the DFT code, with the same PAW files. A threshold shift is the vacuum step of a blank, which is the same stack with a layer of HfO₂, less this stack's. The blank's layer has as many cations as this one. What HSE06 adds to the blank is taken from a blank with eight. No cell was tested for whether bonds still join the silica to the hafnia.", "check_against_measurements": "At this dose the method failed its check. With La, Al and Y, mean shifts from the blank were 0.37 V off, where predicting no shift gives 0.29, though the three came out in the measured order. From the stack with no layer, which wasn't the check's zero, they were 0.20 V off. The measured values were interpolated or scaled from other doses, and the other elements and quantities are unchecked at this one. Measured with Ta alone, in other stacks: about +0.1 V from a cap of unknown dose (Sato et al., VLSI Symposium 2008).", "limits": "There is no silicon channel, gate metal or fixed charge, and the layer was put at the interface by hand. The potentials have no explicit long-range electrostatics. PET-MAD's energies favour large dipoles more than r²SCAN's do, so it probably exaggerates differences between layers. The slab's free faces can set its gap. The melt's height is fixed by an assumed volume for each oxide, which the added thickness mostly repeats.", "note": "This is one small glass. Its step scatters from glass to glass by 0.6 to 1.2 V, depending on the layer, so only the mean of many is a prediction. A state's shares are as the DFT code divides it among the atoms, and another division would give other shares.", "zero_of_the_shifts": "The blank only adds HfO₂ to HfO₂, which should shift nothing, yet its vacuum step lies 0.41 ± 0.05 V from that of the stack with no layer, for an unknown cause. So the zero of these shifts is unsure by about that much, and those from the blank were mostly more negative than the measured ones. This layer's mean shift is negative from the blank and positive from the stack with no layer, so the calculation doesn't show which way it moves a threshold.", "threshold_shift_of_all_cells_V": {"mean": -0.365, "standard_error": 0.061, "cells": 128, "mean_from_the_stack_with_no_layer": 0.045}, "r2SCAN": {"vacuum_step_hafnia_less_silica_eV": -1.163, "slab_gap_eV": 3.472, "highest_filled_state_shares": {"Si": 0.0, "O": 0.95, "Hf": 0.05, "Ta": 0.0}, "lowest_empty_state_shares": {"Si": 0.0, "O": 0.33, "Hf": 0.06, "Ta": 0.61}, "threshold_shift_V": -0.291, "largest_force_left_eV_per_angstrom": 0.079, "dopants": {"Ta": {"effective_coordination_number": 5.23, "oxygen_bond_angstrom": 1.95, "share_of_its_oxygens_on_Si": 0.23, "share_of_its_oxygens_on_Hf": 0.41}}, "Si_O_Si_bridges": 43, "oxygens_on_one_Si": 10, "O_O_bonds": 0}, "structure_from_the_learned_potentials": {"cell_angstrom": [10.5, 10.5, 31.0], "elements": "Si O Si O O O O O O Si O O Si O O O Si O O O Si O O O Si O O O O O Si O Si Si Si Si Si Si O O O O O Si Si O O O Si O O Si O Si Si O O Si O Si O O O O Si O O O O O Si O O O O Hf O O O O Hf O O Hf O Hf Hf O O O O O Hf O Hf O Hf O Hf Hf Hf O Hf O Hf O Hf O Hf O O Hf O O Hf O Hf O O O O O O Hf Hf Hf Hf O O O O Hf O O O O O O O O O Hf O O O O Ta O O O O O O O O O Ta O O O O O Ta Ta O O O Ta Ta O O O O O Ta Ta Ta O O O O O Ta Ta O Ta", "tags": "110101100111101110000000111110101111000111001001001010011001101110010001122221121222121211112112111212122211222112112211121112211222222211112212111111111111111111111111111111111111111111", "positions_angstrom": [[7.754, 5.799, 13.397], [7.386, 6.084, 14.954], [9.562, 9.841, 6.357], [1.962, 4.724, 12.551], [8.583, 8.67, 5.749], [3.152, 8.149, 9.936], [9.876, 9.495, 14.734], [3.155, 3.699, 7.912], [9.185, 4.072, 5.653], [4.029, 6.915, 10.441], [3.07, 0.229, 9.952], [4.467, 0.286, 13.997], [6.396, 8.339, 9.326], [2.905, 9.26, 7.645], [5.211, 9.388, 8.928], [6.518, 3.042, 10.38], [3.587, 9.452, 9.084], [1.441, 1.63, 7.348], [7.373, 2.01, 5.832], [2.531, 6.176, 7.362], [7.741, 3.559, 6.284], [5.068, 5.57, 7.642], [2.299, 7.861, 5.422], [6.284, 1.317, 8.104], [4.138, 9.366, 13.279], [1.051, 2.857, 9.571], [7.443, 8.87, 15.498], [0.768, 0.836, 11.125], [10.182, 3.177, 11.755], [8.574, 0.166, 7.374], [8.286, 9.907, 14.556], [7.752, 3.458, 7.939], [6.977, 8.661, 12.131], [7.377, 2.386, 9.12], [6.0, 3.536, 11.883], [10.408, 2.152, 10.516], [7.122, 0.737, 6.847], [2.515, 6.272, 5.745], [0.587, 4.054, 7.368], [5.385, 8.982, 12.293], [5.667, 2.218, 12.773], [3.472, 5.557, 9.753], [2.121, 0.061, 5.444], [1.067, 1.28, 5.779], [3.488, 5.268, 12.682], [4.037, 5.784, 5.268], [10.129, 0.573, 5.445], [0.799, 4.818, 15.085], [3.575, 5.255, 8.197], [0.416, 9.106, 6.869], [4.554, 4.302, 11.935], [7.108, 8.424, 6.448], [9.356, 5.448, 13.248], [5.492, 5.781, 6.082], [1.964, 9.177, 6.319], [4.17, 8.287, 14.499], [7.842, 9.711, 13.021], [1.657, 3.068, 8.084], [7.347, 8.009, 8.008], [4.225, 1.768, 13.398], [2.77, 9.67, 12.382], [6.373, 9.893, 6.289], [3.712, 6.725, 12.008], [3.077, 1.711, 12.223], [2.361, 0.472, 11.416], [0.985, 2.749, 5.07], [1.237, 5.369, 5.197], [8.89, 1.93, 9.783], [6.233, 7.219, 5.816], [6.572, 4.59, 5.756], [0.334, 4.105, 5.767], [7.323, 8.883, 10.55], [7.499, 9.448, 21.828], [2.262, 8.183, 24.11], [0.499, 3.249, 25.925], [4.011, 7.069, 24.396], [5.756, 5.662, 23.91], [0.092, 2.7, 18.356], [4.351, 1.612, 22.295], [7.515, 0.442, 25.861], [5.737, 0.179, 21.793], [4.006, 3.253, 25.923], [0.505, 0.44, 25.867], [4.004, 1.818, 24.398], [4.016, 8.929, 18.298], [0.51, 7.066, 24.403], [9.208, 5.448, 21.832], [7.502, 3.252, 25.92], [7.544, 4.27, 22.095], [3.751, 5.565, 14.262], [0.511, 9.545, 22.052], [0.226, 1.574, 22.308], [9.253, 4.402, 25.498], [0.971, 0.635, 19.76], [5.786, 5.507, 21.809], [2.249, 0.406, 23.913], [9.265, 0.183, 21.8], [0.217, 2.595, 14.332], [7.486, 2.768, 20.647], [2.252, 4.401, 25.498], [2.297, 0.112, 21.615], [5.754, 2.934, 24.103], [0.387, 8.08, 20.658], [4.003, 5.693, 25.864], [0.5, 1.816, 24.396], [4.017, 8.501, 25.924], [5.416, 5.266, 18.466], [2.235, 8.785, 20.343], [5.756, 4.403, 25.492], [7.51, 8.502, 25.922], [5.761, 8.186, 24.101], [4.134, 8.084, 20.319], [0.488, 6.826, 22.272], [9.254, 5.662, 23.917], [2.211, 5.351, 21.724], [4.474, 3.406, 18.494], [9.264, 9.654, 25.494], [9.264, 8.184, 24.109], [5.942, 4.223, 20.206], [9.152, 4.175, 20.076], [0.751, 9.313, 17.44], [0.515, 8.499, 25.93], [0.137, 5.183, 17.833], [4.045, 2.743, 20.532], [0.486, 2.657, 20.552], [7.506, 1.818, 24.392], [5.763, 9.651, 25.493], [7.471, 6.854, 22.2], [4.054, 9.492, 21.927], [5.758, 0.409, 23.91], [7.502, 5.694, 25.87], [7.51, 7.069, 24.397], [4.007, 0.442, 25.866], [2.252, 2.93, 24.113], [9.259, 0.409, 23.906], [2.247, 5.658, 23.914], [2.242, 4.014, 19.88], [5.803, 9.377, 20.039], [5.895, 1.555, 20.191], [3.966, 6.808, 22.036], [0.504, 5.691, 25.875], [2.262, 9.651, 25.498], [7.464, 1.496, 22.284], [9.253, 2.936, 24.104], [4.544, 4.972, 16.601], [3.738, 2.716, 14.641], [8.949, 4.299, 18.153], [7.497, 5.488, 17.788], [7.667, 2.834, 18.458], [9.072, 3.351, 16.419], [5.59, 7.07, 9.996], [5.454, 7.18, 16.678], [3.614, 0.685, 19.875], [9.127, 1.616, 20.382], [9.037, 0.591, 17.606], [6.436, 0.343, 17.551], [2.01, 5.336, 18.423], [2.526, 6.595, 17.12], [7.556, 8.081, 18.336], [0.47, 4.291, 21.896], [6.019, 6.8, 20.127], [1.118, 1.384, 16.418], [7.394, 7.318, 16.56], [4.165, 3.006, 16.518], [7.373, 7.151, 12.569], [9.446, 7.209, 16.367], [3.909, 1.206, 17.176], [0.324, 8.34, 15.89], [0.54, 3.248, 16.142], [8.004, 0.896, 15.104], [3.984, 4.316, 21.888], [1.351, 6.33, 19.958], [1.815, 7.642, 15.09], [9.271, 9.274, 20.138], [7.608, 8.147, 20.324], [4.736, 0.076, 18.487], [0.325, 0.673, 17.982], [6.045, 2.702, 16.233], [3.778, 6.119, 19.254], [2.262, 3.762, 17.054], [9.106, 6.829, 20.314], [7.036, 4.524, 12.649], [3.754, 6.819, 15.65], [0.287, 4.194, 13.285], [2.272, 2.145, 21.302], [7.522, 1.628, 16.817]]}, "structure_after_r2SCAN": {"cell_angstrom": [10.5, 10.5, 31.0], "elements": "Si O Si O O O O O O Si O O Si O O O Si O O O Si O O O Si O O O O O Si O Si Si Si Si Si Si O O O O O Si Si O O O Si O O Si O Si Si O O Si O Si O O O O Si O O O O O Si O O O O Hf O O O O Hf O O Hf O Hf Hf O O O O O Hf O Hf O Hf O Hf Hf Hf O Hf O Hf O Hf O Hf O O Hf O O Hf O Hf O O O O O O Hf Hf Hf Hf O O O O Hf O O O O O O O O O Hf O O O O Ta O O O O O O O O O Ta O O O O O Ta Ta O O O Ta Ta O O O O O Ta Ta Ta O O O O O Ta Ta O Ta", "tags": "110101100111101110000000111110101111000111001001001010011001101110010001122221121222121211112112111212122211222112112211121112211222222211112212111111111111111111111111111111111111111111", "positions_angstrom": [[7.693, 5.691, 13.258], [7.306, 5.924, 14.808], [9.562, 9.841, 6.357], [1.902, 4.7, 12.379], [8.583, 8.67, 5.749], [3.153, 8.134, 9.912], [9.864, 9.326, 14.615], [3.155, 3.699, 7.912], [9.185, 4.072, 5.653], [4.025, 6.9, 10.411], [3.045, 0.21, 9.9], [4.391, 0.21, 13.894], [6.377, 8.316, 9.293], [2.905, 9.26, 7.645], [5.207, 9.378, 8.902], [6.484, 2.984, 10.312], [3.589, 9.436, 9.069], [1.441, 1.63, 7.348], [7.373, 2.01, 5.832], [2.531, 6.176, 7.362], [7.741, 3.559, 6.284], [5.068, 5.57, 7.642], [2.299, 7.861, 5.422], [6.284, 1.317, 8.104], [4.084, 9.286, 13.182], [1.036, 2.814, 9.553], [7.408, 8.734, 15.319], [0.699, 0.736, 11.025], [10.093, 3.102, 11.64], [8.574, 0.166, 7.374], [8.292, 9.765, 14.409], [7.752, 3.458, 7.939], [6.938, 8.569, 12.044], [7.362, 2.351, 9.08], [5.931, 3.446, 11.793], [10.363, 2.066, 10.431], [7.122, 0.737, 6.847], [2.515, 6.272, 5.745], [0.587, 4.054, 7.368], [5.351, 8.918, 12.212], [5.585, 2.119, 12.656], [3.443, 5.547, 9.744], [2.121, 0.061, 5.444], [1.067, 1.28, 5.779], [3.435, 5.195, 12.555], [4.037, 5.784, 5.268], [10.129, 0.573, 5.445], [0.709, 4.689, 14.938], [3.575, 5.255, 8.197], [0.416, 9.106, 6.869], [4.49, 4.215, 11.82], [7.108, 8.424, 6.448], [9.296, 5.381, 13.094], [5.492, 5.781, 6.082], [1.964, 9.177, 6.319], [4.123, 8.204, 14.395], [7.867, 9.591, 12.876], [1.657, 3.068, 8.084], [7.347, 8.009, 8.008], [4.141, 1.679, 13.269], [2.713, 9.583, 12.289], [6.373, 9.893, 6.289], [3.72, 6.679, 11.968], [2.982, 1.64, 12.122], [2.286, 0.39, 11.341], [0.985, 2.749, 5.07], [1.237, 5.369, 5.197], [8.857, 1.846, 9.702], [6.233, 7.219, 5.816], [6.572, 4.59, 5.756], [0.334, 4.105, 5.767], [7.316, 8.845, 10.49], [7.371, 9.244, 21.603], [2.13, 7.974, 23.822], [0.367, 3.041, 25.637], [3.879, 6.86, 24.109], [5.624, 5.454, 23.623], [-0.018, 2.482, 18.107], [4.241, 1.419, 22.004], [7.383, 0.234, 25.574], [5.612, -0.02, 21.519], [3.875, 3.045, 25.635], [0.373, 0.232, 25.58], [3.872, 1.609, 24.11], [3.935, 8.761, 18.042], [0.379, 6.858, 24.115], [9.105, 5.234, 21.552], [7.37, 3.043, 25.633], [7.431, 4.076, 21.829], [3.702, 5.44, 14.136], [0.386, 9.329, 21.778], [0.108, 1.353, 22.025], [9.121, 4.193, 25.21], [0.843, 0.419, 19.519], [5.654, 5.297, 21.54], [2.117, 0.197, 23.625], [9.143, -0.024, 21.525], [0.212, 2.482, 14.106], [7.362, 2.566, 20.371], [2.12, 4.192, 25.21], [2.156, -0.096, 21.338], [5.622, 2.725, 23.815], [0.268, 7.881, 20.375], [3.871, 5.484, 25.576], [0.368, 1.607, 24.108], [3.885, 8.292, 25.637], [5.333, 5.119, 18.241], [2.112, 8.58, 20.057], [5.624, 4.194, 25.204], [7.378, 8.293, 25.635], [5.629, 7.977, 23.814], [4.004, 7.9, 20.054], [0.367, 6.62, 21.986], [9.122, 5.453, 23.63], [2.093, 5.157, 21.455], [4.375, 3.239, 18.273], [9.132, 9.445, 25.206], [9.132, 7.975, 23.822], [5.838, 4.026, 19.953], [9.037, 3.965, 19.819], [0.693, 9.094, 17.258], [0.383, 8.29, 25.642], [0.053, 4.944, 17.582], [3.903, 2.549, 20.265], [0.363, 2.454, 20.281], [7.374, 1.609, 24.104], [5.631, 9.442, 25.205], [7.341, 6.664, 21.906], [3.922, 9.297, 21.649], [5.626, 0.2, 23.623], [7.37, 5.486, 25.582], [7.378, 6.86, 24.11], [3.875, 0.234, 25.579], [2.12, 2.721, 23.825], [9.127, 0.2, 23.619], [2.115, 5.449, 23.627], [2.141, 3.815, 19.63], [5.697, 9.174, 19.793], [5.78, 1.325, 19.873], [3.833, 6.612, 21.767], [0.373, 5.482, 25.587], [2.13, 9.443, 25.211], [7.323, 1.297, 21.995], [9.121, 2.727, 23.817], [4.369, 4.843, 16.449], [3.611, 2.646, 14.464], [8.849, 4.124, 17.896], [7.4, 5.315, 17.565], [7.568, 2.647, 18.198], [8.976, 3.172, 16.176], [5.575, 7.042, 9.946], [5.393, 7.005, 16.506], [3.483, 0.496, 19.602], [9.001, 1.416, 20.118], [8.937, 0.382, 17.353], [6.336, 0.172, 17.259], [1.94, 5.138, 18.171], [2.354, 6.497, 16.918], [7.462, 7.898, 18.138], [0.356, 4.086, 21.62], [5.88, 6.606, 19.863], [1.03, 1.184, 16.186], [7.338, 7.172, 16.37], [4.096, 2.842, 16.323], [7.285, 7.044, 12.451], [9.381, 7.016, 16.185], [3.843, 1.043, 16.934], [0.296, 8.108, 15.712], [0.458, 3.06, 15.933], [7.996, 0.778, 14.873], [3.863, 4.119, 21.62], [1.212, 6.117, 19.678], [1.773, 7.474, 14.824], [9.136, 9.071, 19.895], [7.486, 7.935, 20.123], [4.666, -0.096, 18.255], [0.222, 0.459, 17.729], [5.96, 2.558, 15.986], [3.658, 5.923, 19.03], [2.158, 3.56, 16.847], [8.991, 6.62, 20.045], [6.972, 4.415, 12.551], [3.664, 6.712, 15.496], [0.24, 4.139, 13.124], [2.144, 1.938, 21.039], [7.442, 1.465, 16.573]]}, "run_times": ["melt and quench of 2 cells with the learned potential PET-MAD, 64 runs (186 atoms): 2,757 to 5,511 s each on 4 vCPUs (AMD EPYC, Intel Xeon).", "r²SCAN relaxation, 128 runs (186 atoms): 140 to 1,916 s each on 16 vCPUs (AMD EPYC, Intel Xeon).", "HSE06 single point, 4 runs (186 atoms): 699 to 1,373 s each on 16 vCPUs (AMD EPYC, Intel Xeon)."]}